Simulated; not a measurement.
{"formula": "Te2SeO7", "space_group": "Pmn2_1", "property": "point defect", "of": {"defect": "Te vacancy"}, "method": {"name": "r²SCAN+rVV10 supercell at one k-point, searched from several starting structures in PBEsol, corrected for its size, and set against HSE06's band edges", "program": "VASP 6.6.1, with our DFT code for the band edges and the permittivity, and pydefect 0.10.1 for the correction"}, "notes": ["Charges from +4 to −4 were calculated, in a supercell of 80 atoms whose images lie 11.3 Å apart. There, at one mean-value k-point, away from Γ, VASP relaxed 68 defect structures with PBEsol, and then, with r²SCAN+rVV10, the best at each charge that the defect held. A relaxation stops, often at its first step in the second functional, once it is predicted to gain under 4 meV more in the first or 8 meV in the second, and that gain is counted. One that runs out of steps may have up to 50 meV left. The size correction (after Kumagai and Oba) uses a static permittivity of 12.2 to 15.3 by axis.", "Each charge's spin was chosen at a k-point that splits degenerate levels, and in PBEsol unless another came close there, so a higher one may be the true one. Only the nearest neighbours are listed, so longer bonds may be left out.", "The remaining notes are on the crystal's structure and ground state.", "The gap in r²SCAN+rVV10 is typically 20 to 30% too narrow, by our tests."], "caution": "Some of these results are doubtful; see the notes after them.", "values": {"stable_charges": null, "transition_levels": null, "formation_energy_with_fermi_level_at_valence_band_top_eV": null, "formation_energy_with_fermi_level_in_mid_gap_eV": null}, "structure": {"cell": {"a": 8.577, "b": 7.371, "c": 4.768}, "sites": [["Te", "4b", 0.2062, 0.1709, 0], ["Se", "2a", 0, 0.4595, 0.4315], ["O", "2a", 0, 0.103, 0.1293], ["O", "2a", 0, 0.3027, 0.6792], ["O", "2a", 0, 0.6649, 0.5561], ["O", "4b", 0.1588, 0.431, 0.2363], ["O", "4b", 0.2147, 0.9165, 0.8469]], "relaxed_in": "r²SCAN+rVV10", "starting_structure": "a calculated one from the Open Quantum Materials Database"}, "ground_state": {"method": "r²SCAN+rVV10", "program": "our DFT code", "energy_above_hull_meV_per_atom": 37, "magnetic_order": "none"}, "notes_on_the_results": {"notes": ["The band edges are HSE06's, by our DFT code, 4.5 eV apart. Aligned by the mean electrostatic potential, HSE06's valence-band top lies 0.55 eV below r²SCAN+rVV10's, and its conduction-band bottom 0.40 eV above r²SCAN+rVV10's, whose gap is 3.60 eV with the supercell's settings. These values leave out spin–orbit coupling, which narrows the ground state's gap by 0.04 eV. Unless it is said below, a deep level stays put while those edges move, so its depth changes by that edge's shift.", "The defect's levels aren't settled, since at a charge of +4 the whole cell rearranged. Started from the same rearrangement, the perfect supercell gains nothing that matters in PBEsol, so the rearrangement is the defect's own, and reaches too far for this cell.", "The study goes on without counting those runs of the defect, so none of the numbers below is settled. That leaves no calculated state at a charge of +4, though one there may be stable. It may lie far lower, so any formation energy below may be far too high, and any charge beyond those that were calculated is a guess. As the Fermi level rises through the gap, the defect's charge goes from +3 to +2, then 0, then −4. (+3/+2) lies 0.96 eV above the valence-band top and 3.59 eV below the conduction-band bottom. (+2/0) lies 0.98 eV above the valence-band top and 3.57 eV below the conduction-band bottom. It takes more than one electron at once, but there the charge +1 lies 0.01 eV higher, so near that a negative U isn't shown. (0/−4) lies 1.71 eV above the valence-band top and 2.84 eV below the conduction-band bottom. It takes more than one electron at once (negative U), and there the charge −1 lies 0.18 eV higher, −2 lies 0.06 eV higher and −3 lies 0.66 eV higher.", "At a charge of −4, one O atom nearby moves 1.2 Å away from the site, and then has 1 Te at 1.87 Å, while 2 other O atoms move 0.8 to 0.9 Å. At a charge of 0, with two unpaired electrons and 96% of the atoms' spin on two O, one O atom nearby moves 2.0 Å, into the empty site, and then has 1 O at 1.22 Å, while one other O atom moves 1.2 Å towards the site. At a charge of +2, one O atom nearby moves 2.0 Å, into the empty site, and then has 2 O at 1.40 to 1.48 Å, while one other O atom moves 1.3 Å towards the site. At a charge of +3, with one unpaired electron and 92% of the atoms' spin on two O, one O atom nearby moves 2.5 Å, into the empty site, and then has 2 O at 1.28 to 1.47 Å.", "Formation energy, not settled: 2.30 eV with the Fermi level in mid-gap (1.63 eV at the valence-band top and −6.80 eV at the conduction-band bottom), with a chemical potential, counted from the element at 0 K, of −2.09 eV for Te, in equilibrium with solid TeO₃ from the Materials Project and solid Te₄O₉ from the Materials Project. By these energies the crystal can't form from O₂ at 1000 K and 1 bar (−1.10 eV for O), so, of the growths that its competing phases allow, the one that needs the least of that gas is taken, whether or not it is the best. Where the energy is below zero, the defect would form until it had moved the Fermi level. These energies put the crystal 37 meV per atom above its competing phases of other formulas, so it is taken as level with them, which narrows the chemical potentials' range or fixes them.", "At a charge of 0 the defect can capture an electron from the conduction-band bottom, which frees 2.66 eV. Its luminescence isn't settled, since its levels aren't, so these numbers are only for information. The atoms then rearrange, by 15.3 amu^½ Å in mass-weighted distance, and give 1.96 eV to phonons, so the emission peaks at 0.70 eV. Of that relaxation, 0.30 eV is the correction for the cell's size, mostly for the ions' polarisation beyond it. The motion and its forces are only those within the cell. An atom moves by 1.5 Å or more, so that distance is too long if a like site lies nearer. By the forces that set off that motion, the phonons' mean energy is 46 meV, and so the Huang–Rhys factor is 43. That makes the band 0.70 eV wide at half its height in the cold, and 0.84 eV at 300 K. The two states' parabolas cross 0.06 eV up, which is the classical barrier to capture without light. Any error in HSE06's gap passes into these energies. This capture is at the level (0/−1), 1.89 eV above the valence-band top and 2.66 eV below the conduction-band bottom. That isn't among the levels above, since the state at a charge of −1 misses being stable by 0.18 eV where it comes nearest. In that state, with one unpaired electron and 89% of the atoms' spin on two O, one O atom nearby moves 1.4 Å, and then has 1 O at 1.31 Å.", "At a charge of +4 and +2 at least one starting structure didn't settle, or rearranged the whole cell, and is left out. At a charge of −2 or above, the vacancy's holes can bond the anions around it in many ways. So further starting structures brought those anions together, or moved one towards the empty site. The most promising new structures, if any, were also relaxed in r²SCAN+rVV10, and count where it finds them clearly lower. A still lower one isn't ruled out.", "These further numbers aren't settled. A state at a charge of +4 isn't counted, since the whole cell rearranged. If it is counted, then by r²SCAN+rVV10's own states, at +4, +3, +2, +1, 0, −1, −2, −3 and −4, (+4/+3) lies 0.63 eV above the valence-band top."], "on_the_method": {"known_error": "This sort of defect wasn't checked systematically, but donors' levels deeper than 0.1 eV were 0.4 eV from measured ones on average, and anion vacancies' 0.6 eV; formation energies were 0.5 eV off for Schottky and Frenkel pairs, nearly all in halides, and a like calculation of neutral oxygen vacancies was 0.8 eV off."}}, "run_times": {"this_property": ["Our DFT code, r²SCAN single point, 2 runs (20 atoms): 11 s (45 k-points) and 34 s (144 k-points) on 4 vCPUs (Intel Xeon).", "Our DFT code, r²SCAN single point with band energies, 2 runs (20 atoms, 45 k-points): 14 s (bands at 47 k-points) and 17 s (bands at 64 k-points) on 16 vCPUs (AMD EPYC).", "Our DFT code, r²SCAN single point with band energies, 2 runs (20 atoms): 16 s (72 k-points, bands at 4 k-points) and 23 s (45 k-points, bands at 10 k-points) on 4 vCPUs (AMD EPYC).", "Our DFT code, HSE06 single point with band energies (20 atoms, 24 k-points, bands at 4 k-points): 1.8 min on 16 vCPUs (AMD EPYC).", "Our DFT code, r²SCAN DFPT Γ-point phonons, permittivity and Born charges with their ground state (20 atoms, 45 k-points, further k-points of its own for the field's response): 56 s on 16 vCPUs (AMD EPYC).", "pydefect, finite-size charge corrections, 67 runs: 2 to 3 s each on 4 vCPUs, summing to 2.5 min.", "Its runs, timed or not, include those on the perfect crystal, and any on an element, but not those behind its hull of competing phases."]}}